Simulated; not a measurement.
{"formula": "Sr2Au3Al", "space_group": "Fmmm", "property": "optical response and colour of a metal", "method": {"name": "r²SCAN", "program": "dft", "known_error": "In our tests on 21 metals, its reflectance near 633 nm missed the measured one by 4 percentage points in the median, but by 19 to 28 in copper, TiN and AuAl₂, and in an earlier test by 38 in VN."}, "notes": ["The spectrum is that of independent particles, without local fields or spin–orbit coupling. The free electrons' damping isn't calculated, but taken as 0.1 eV. The transitions between bands are smeared by 0.1 eV, and their lifetimes, which would smooth peaks and dips, are left out.", "A reflectance is a flat surface's at normal incidence, and the colour is that of its mirror reflection in daylight. They and ε are means over polarisations. The film is free-standing and has that mean ε, and the sunlight is AM1.5G. The sphere is far smaller than the wavelength, and a value for a range is a mean over photon energy. The dip is the lowest clear local minimum from 390 to 750 nm, and its place is only rough.", "r²SCAN puts the filled d bands of Au too high, so any transitions from them begin too low, in a true metal by some tenths of an eV.", "The lowest plasmon is taken as the first energy at which ε₁ rises through zero with an ε₂ under 2, or under 5 if that zero is sharp. The strongest peak of energy loss can lie far higher. Over 8 eV ε₁ often grazes zero, so the plasmon can be many eV wide, and another zero could have counted. Its energy hasn't been tested against measurement."], "values": {"unscreened_plasma_energy_of_free_electrons_eV": 4.37, "least_unscreened_plasma_energy_over_polarisations_eV": 3.25, "polarisation_of_plasmon_and_onset": "along c", "lowest_plasmon_eV": 8.11, "interband_onset_eV": null, "reflectance_percent": {"450 nm": 58, "550 nm": 58, "633 nm": 57, "650 nm": 58}, "permittivity_at_633_nm": {"ε1": -9.3, "ε2": 12}, "dip_in_reflectance": {"wavelength_nm": 620, "reflectance_percent": 57}, "interband_ε2": {"0.5 eV": 62, "0.75 eV": 30, "1 eV": 19, "1.25 eV": 12, "1.5 eV": 18, "2 eV": 12, "3 eV": 3.8, "5 eV": 5.3}, "plasmonic_quality_−ε1/ε2_at_633_nm": 0.76, "colour_CIELAB": {"L*": 81, "a*": -2, "b*": 0, "C*": 2}, "sunlight_absorbed_by_an_opaque_piece_percent": 34, "daylight_through_a_10_nm_film_percent": 41, "width_of_hyperbolic_range_eV": 0.0, "absorption_of_a_small_sphere_in_water_um2_per_um3": {"400 to 700 nm": 32, "700 to 1350 nm": 9.5}, "mean_interband_ε2_from_800_to_2500_nm": 24}, "structure": {"cell": {"a": 8.369, "b": 9.262, "c": 15.921}, "sites": [["Sr", "8f", 0.25, 0.25, 0.25], ["Sr", "8g", 0.2392, 0, 0], ["Au", "8i", 0, 0, 0.1756], ["Au", "16m", 0, 0.2343, 0.4122], ["Al", "8i", 0, 0, 0.3334]], "relaxed_in": "r²SCAN", "starting_structure": "a calculated one from the Alexandria database"}, "ground_state": {"method": "r²SCAN", "program": "dft", "energy_above_hull_meV_per_atom": 62, "magnetic_order": "none"}, "notes_on_the_results": {"notes": ["The free electrons' plasma energy is 4.37 eV (3.2 along a, 4.7 along b and 4.9 along c). The plasmon is given for light polarised along c, where the crystal conducts best. That polarisation's ε₁ first rises through zero at 4.05 eV, but with an ε₂ of 2.9 that is too damped to count as a plasmon. With such a loss a zero counts only if its width is under a fifth of its energy, and this one's width is 1.30 eV. The lowest zero that is sharp, or has little loss, is the plasmon at 8.11 eV.", "Up to 8 eV, the mean ε₂ of the transitions between bands has local peaks of 18 at 1.5 eV and 5.5 at 4.9 eV. For light polarised along c, the ε₂ of the transitions between bands is already over 1 at 0.3 eV, the lowest energy that is looked at, so no onset is given. A clear window, in which it stays under 1 just above the plasmon, is looked for only where the plasmon lies under 5 eV.", "At 633 nm, by axis, ε is −0.47 + 3.9i along a, −14 + 17i along b and −14 + 16i along c. Depending on the polarisation, it reflects 30% along a, 70% along b and 70% along c, a contrast of 40 points.", "Between 0.5 and 5 eV, a small sphere of it in water absorbs with its most prominent peak at 3.20 eV, where its cross-section for each volume is 110 μm² per μm³ and ε is −3.3 + 2.2i for the polarisation that absorbs most. The sphere's plasmon needs ε₁ near −3.5 and a small ε₂.", "From 2.04 eV to 4.05 eV, ε₁ is negative for one polarisation and positive for another, and that is the widest of several such stretches. But to count as hyperbolic it has to be larger in size than ε₂ in both, and no such range is 0.05 eV wide. Within that stretch it comes nearest at 3.40 eV, where ε is 2.6 + 4.4i along a, −1.5 + 2.3i along b and −1.5 + 2.3i along c.", "The remaining notes are on the crystal's structure and ground state.", "Another structure of this formula, one from Alexandria in space group Pmm2, lies 16 meV per atom below the crystal."]}, "run_times": {"this_property": ["r²SCAN single point with independent-particle optics (12 atoms, 192 k-points, 48-point k-mesh for the optics, 187 bands, k·p interpolation between the k-points): 3.1 min on 4 vCPUs (Intel Xeon)."]}}